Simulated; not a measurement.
{"formula": "InCl4", "space_group": "C2/m", "property": "electric field gradients and quadrupole couplings", "method": {"name": "r²SCAN+rVV10", "program": "dft", "known_error": "In our tests on 74 crystals, 83 quadrupole couplings of various elements lay typically 10% from the measured ones, and within 25% four times in five, though small ones can be far off."}, "notes": ["The gradients are for atoms at rest. Vzz is the tensor's principal value of largest size. A coupling is the size of eQVzz/h, for the isotope's tabulated quadrupole moment Q (Stone, IAEA, INDC(NDS)-0833, 2021). A site's number counts its element's sites in the structure's order.", "Spin–orbit coupling is left out, which can move the gradients at and beside In. In our tests it moved some heavy elements' by next to nothing, and Bi's in Bi₂Se₃ by over half.", "The remaining notes are on the crystal's structure and ground state.", "The gap of a halide in r²SCAN+rVV10 is typically 25 to 35% too narrow, by our tests."], "structure": {"cell": {"a": 6.423, "b": 11.093, "c": 8.85, "beta": 101.52}, "sites": [["In", "4g", 0, 0.1674, 0], ["Cl", "4i", 0.1036, 0, 0.835], ["Cl", "4i", 0.349, 0, 0.5114], ["Cl", "8j", 0.1318, 0.3229, 0.8326]], "relaxed_in": "r²SCAN+rVV10", "starting_structure": "a calculated one from the Open Quantum Materials Database"}, "values": {"sites": {"In": {"Vzz_1e21_V_per_m2": 0.77, "asymmetry": 0.39, "isotope": "115In", "quadrupole_coupling_size_MHz": 14.4, "highest_NQR_line_MHz": 2.38}, "Cl1": {"Vzz_1e21_V_per_m2": -12.7, "asymmetry": 0.42, "Vzz_axis": "at 90° to its shortest bond (to In)", "isotope": "35Cl", "quadrupole_coupling_size_MHz": 25.1, "highest_NQR_line_MHz": 12.9}, "Cl2": {"Vzz_1e21_V_per_m2": 56.4, "asymmetry": 0.01, "Vzz_axis": "towards a neighbouring Cl", "isotope": "35Cl", "quadrupole_coupling_size_MHz": 112, "highest_NQR_line_MHz": 55.8}, "Cl3": {"Vzz_1e21_V_per_m2": -12.7, "asymmetry": 0.46, "Vzz_axis": "at 90° to its shortest bond (to In)", "isotope": "35Cl", "quadrupole_coupling_size_MHz": 25.0, "highest_NQR_line_MHz": 12.9}}}, "ground_state": {"method": "r²SCAN+rVV10", "program": "dft", "energy_above_hull_meV_per_atom": 36, "magnetic_order": "none"}, "notes_on_the_results": {"notes": ["By Löwdin's projections, Cl1's p orbital along the axis of Vzz holds 1.94 electrons, and the two across it 1.73 each on average; Cl2's p orbital along the axis of Vzz holds 1.05 electrons, and the two across it 1.98 each on average; Cl3's p orbital along the axis of Vzz holds 1.94 electrons, and the two across it 1.72 each on average. These counts move charge from anions to cations, so they compare only between sites with like neighbours, and to about 0.03 electron. In our tests such counts followed large changes of a gradient, but not always those of about 10%."]}, "run_times": {"this_property": ["r²SCAN+rVV10 single point with electric field gradients (10 atoms, 144 k-points): 9 s on 16 vCPUs (Intel Xeon).", "r²SCAN+rVV10 single point (10 atoms, 144 k-points): 14 s on 16 vCPUs (Intel Xeon).", "Together these used 6.1 vCPU-minutes."]}}